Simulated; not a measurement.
{"formula": "Na3CeZr2S6", "space_group": "C2/m", "property": "relaxed structure and formation energy", "method": {"name": "r²SCAN", "program": "dft", "known_error": "On compounds other than oxides and halides in our tests, it missed measured formation enthalpies by 0.06 eV per atom and volumes by 1.6% on average. Its competing phases and elements may have used any of our builds. Put on one zero, their energies agreed within 0.13 meV per atom in nine of ten, but about one magnetic run in fifty ended in another state."}, "notes": ["A learned potential took the relaxation's first steps, and DFT finished it. No distortion of lower symmetry was looked for, except any that an order of spins or orbitals brings, so the crystal may be unstable against one.", "The hull is built from a list of measured and predicted phases of these elements, in the same method. Most of those were relaxed by a learned potential and then loosely by DFT, which in a few left the potential's cell as it was.", "In our tests the cohesive energies of 22 transition metals missed by 0.4 eV per atom on average, and a compound carries its elements' errors in proportion.", "The states at the Fermi level are averaged over about 0.1 eV.", "A label such as Na1 counts that element's sites, in the structure's order.", "The formation energy is relative to bcc Na, fcc Ce, ω-Zr (lower in r²SCAN than its usual form) and orthorhombic S₈.", "Our list of phases has no other structure of this formula, so none was compared.", "r²SCAN leaves the 4f electron of trivalent Ce at the Fermi level, which can make an insulator a metal. A partly filled 4f shell has several states in r²SCAN, and a calculation can end in one that is up to 0.1 eV per atom above the lowest.", "r²SCAN can give a metal moments that are too large, or that the real one lacks, and can choose the wrong order.", "The moment on Ce is the spin alone, without the orbital moment, which opposes the spin and is usually larger."], "structure": {"cell": {"a": 6.724, "b": 11.48, "c": 7.049, "beta": 108.25}, "sites": [["Na", "2a", 0, 0, 0], ["Na", "4g", 0, 0.335, 0], ["Ce", "2d", 0, 0.5, 0.5], ["Zr", "4h", 0, 0.1603, 0.5], ["S", "4i", 0.2276, 0, 0.7334], ["S", "8j", 0.2462, 0.177, 0.2748]], "relaxed_in": "r²SCAN", "before_relaxation": {"source": "a calculated one from the Alexandria database", "space_group": "C2/m", "cell": {"a": 6.619, "b": 11.474, "c": 7.147, "beta": 108.08}, "sites": [["Na", "2a", 0, 0, 0], ["Na", "4g", 0, 0.3363, 0], ["Ce", "2d", 0, 0.5, 0.5], ["Zr", "4h", 0, 0.167, 0.5], ["S", "4i", 0.2257, 0, 0.7278], ["S", "8j", 0.2487, 0.1753, 0.2725]]}}, "values": {"formation_energy_eV_per_atom": -1.816, "energy_above_hull_meV_per_atom": 51, "cohesive_energy_eV_per_atom": 4.84, "band_gap_eV": 0.0, "states_at_fermi_level_per_eV_per_atom": 0.36, "unenhanced_sommerfeld_coefficient_mJ_per_K2_per_mol_of_atoms": 0.85, "density_g_per_cm3": 3.75, "volume_Å3_per_atom": 21.53, "magnetic_order": "antiferromagnetic", "kind_of_order_is_decided_in_this_method": true, "net_moment_μB_per_formula_unit": 0.0, "dimensions_of_bonding": 3, "is_polar": false, "nearest_neighbours_Å": {"Zr–S": 2.62, "Na–S": 2.77, "Ce–S": 2.8}, "neighbours": {"Na1": "6 S (2 at 2.77 and 4 at 2.93 Å) [NaS₆ octahedron, angles 83 to 97°]", "Na2": "6 S (2 at 2.79, 2 at 2.88 and 2 at 2.96 Å) [NaS₆ octahedron, angles 82 to 99°]", "Ce": "6 S (4 at 2.80 and 2 at 2.82 Å) [CeS₆ octahedron, angles 87 to 93°]", "Zr": "6 S (2 at 2.62, 2 at 2.64 and 2 at 2.69 Å) [ZrS₆ octahedron, angles 84 to 94°]", "S1": "2 Zr at 2.62 Å, 3 Na (1 at 2.77 and 2 at 2.88 Å) and 1 Ce at 2.82 Å", "S2": "2 Zr at 2.64 and 2.69 Å, 3 Na (1 at 2.79, 1 at 2.93 and 1 at 2.96 Å) and 1 Ce at 2.80 Å"}, "shortest_distances_of_other_pairs_Å": {"Zr–Zr": 3.68, "Na–Na": 3.79, "Ce–Zr": 3.83, "Na–Zr": 3.98}, "lowest_mixture_of_other_formulas": [{"formula": "Na2ZrS3", "space_group": "C2/m", "share_of_atoms": 0.5, "formation_energy_eV_per_atom": -1.718, "structure_is_from": "the Materials Project"}, {"formula": "NaCeS2", "space_group": "R-3m", "share_of_atoms": 0.333, "formation_energy_eV_per_atom": -2.094, "structure_is_from": "the Materials Project"}, {"formula": "ZrS", "space_group": "P-6m2", "share_of_atoms": 0.167, "formation_energy_eV_per_atom": -1.859, "structure_is_by_analogy": true}], "energy_above_that_mixture_meV_per_atom": 51}, "notes_on_the_results": {"notes": ["Through its 6 S, each Na shares edges with 6 Na, 2 Ce and 4 Zr, and corners with 2 Ce and 4 Zr. Through its 6 S, Ce shares edges with 6 Na and 6 Zr, and corners with 6 Na. Through its 6 S, Zr shares edges with 6 Na, 3 Ce and 3 Zr, and corners with 6 Na."]}, "run_times": {"relaxation_and_ground_state": ["The learned potential PET-MAD, first guess at the structure, which DFT may not use (12 atoms): 15 s on 4 vCPUs (AMD EPYC).", "r²SCAN single point, 2 runs (12 atoms): 27 s (180 k-points, light settings) and 30 s (36 k-points, spin-polarised) on 4 vCPUs (Intel Xeon).", "r²SCAN single point, 15 runs (spin-polarised): from 13 s (12 atoms, 180 k-points, light settings) to 91 s (24 atoms, 192 k-points) on 16 vCPUs, summing to 8.9 min.", "r²SCAN relaxation, 2 runs (spin-polarised): 34 s (12 atoms, 160 k-points, 5 steps) and 4.0 min (24 atoms, 192 k-points, 8 steps) on 16 vCPUs (Intel Xeon).", "r²SCAN single point, 7 runs (24 atoms, spin-polarised, light settings): from 2.1 min (96 k-points) to 5.8 min (90 k-points) on 16 vCPUs (Intel Xeon), summing to 25 min.", "r²SCAN single point with band energies, 2 runs (24 atoms, 192 k-points, bands at 145 k-points, spin-polarised): 3.8 to 13 min each on 16 vCPUs.", "r²SCAN single point with band energies (24 atoms, 192 k-points, bands at 145 k-points, spin-polarised): 4.2 min on 32 vCPUs (Intel Xeon).", "Together these used 17 vCPU-hours."]}}